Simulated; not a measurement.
{"formula": "Ba3B2N4", "space_group": "P2_12_12_1", "property": "second-order optical susceptibility", "method": {"name": "r²SCAN perturbation theory to third order, for the electrons at low frequency with the ions held", "program": "The DFT code, with our own scripts for the figures over directions", "known_error": "In our tests on 17 crystals with gaps over 1.5 eV in r²SCAN, a main entry was typically 15% from the one measured with infrared light and at worst 3 times it, in NaNO₂, and small entries were far rougher."}, "notes": ["The response has local fields but no excitons, and keeps r²SCAN's own gap, which is about 2.9 eV on its k-mesh, though a mesh can miss the band edges.", "d is half of χ⁽²⁾, in Voigt's notation with x, y and z along a, b and c. Symmetry, and Kleinman's at low frequency, gives the entries that aren't listed, and all change sign in the inverted crystal.", "A powder's d is Kurtz and Perry's root mean square over orientations, which ignores phase matching. The largest d is a size, without its sign.", "Miller's ratio is the powder's d over the cube of the mean linear susceptibility.", "The remaining notes are on the crystal's structure and ground state.", "The gap in r²SCAN is typically 20 to 30% too narrow, by our tests."], "values": {"powder_d_pm_per_V": 0.03, "largest_d_with_pump_and_harmonic_polarised_alike_pm_per_V": 0.04, "light_polarised_for_that_d": "at θ = 55° from z and φ = 45° from x", "d_pm_per_V": {"d14": 0.04}, "refractive_indices_for_light_polarised": {"along a": 2.021, "along b": 2.128, "along c": 1.994}, "miller_ratio_pm_per_V": 0.001}, "structure": {"cell": {"a": 4.261, "b": 11.063, "c": 14.795}, "sites": [["Ba", "4a", 0.0982, 0.1878, 0.386], ["Ba", "4a", 0.1488, 0.4628, 0.8296], ["Ba", "4a", 0.2263, 0.345, 0.093], ["B", "4a", 0.0952, 0.0002, 0.0209], ["B", "4a", 0.234, 0.1421, 0.7614], ["N", "4a", 0.0678, 0.3995, 0.4954], ["N", "4a", 0.0912, 0.2466, 0.7422], ["N", "4a", 0.148, 0.9662, 0.2839], ["N", "4a", 0.2142, 0.1112, 0.0367]], "relaxed_in": "r²SCAN", "starting_structure": "a measured one from the Crystallography Open Database"}, "ground_state": {"method": "r²SCAN", "program": "dft", "energy_above_hull_meV_per_atom": 0, "magnetic_order": "none"}, "run_times": {"this_property": ["r²SCAN DFPT Raman tensors and χ⁽²⁾ with their ground state (36 atoms, 6 k-points, 20-point k-mesh for the density and further k-points of its own for the field's response): 4.4 min on 16 vCPUs (AMD EPYC)."]}}